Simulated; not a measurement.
{"formula": "RhPdAgSn", "space_group": "F-43m", "property": "orbital make-up of the electronic states", "method": {"name": "r²SCAN, with Löwdin's projections of the states", "program": "our DFT code", "known_error": "In our tests on 61 crystals, our DFT code and VASP agreed within 0.05 eV on a centre and 1 point on a share nine times in ten, but another choice of orbitals often changes a share by 10 to 60% of itself, and typically moves a centre by 0.1 eV, or by 0.3 for an early metal's d and 0.7 for a metal's p."}, "notes": ["Our DFT code projects the states on free atoms' orbitals, made orthogonal by Löwdin's method, and our own script averages over energy, so counts and shares are approximate.", "A shell's centre is the mean energy of the middle 80% of its filled states, over all its element's atoms, and its marks are the means around their 10% and 90% points. Its count includes its share of the bonds, so a formally empty shell has one too.", "Energies are from the Fermi level, and states are counted down to −12 eV, or −17 for Sn 5s and Sn 5p. A shell may have gaps between its marks, so its centre is a mean and needn't be a level. Weight in a distant band can pull a mark far out, and the centre too.", "Densities of states are of both spins, and are converged to about 5%, except beside narrow peaks and in dips. Those at the Fermi level are averaged over about 0.1 eV, so beside a steep edge they take in its tail.", "The rest of the states lies in shells that aren't named, such as most elements' outer s, or in no orbital, as between the atoms. Most metals' empty p shells aren't projected on, so their neighbours' counts and shares take in part of that weight.", "These states are calculated without spin–orbit coupling, which would split Sn 5p."], "values": {"filled_shells": {"Rh 4d": {"electrons_per_atom": 8.6, "centre_eV": -2.2, "lower_mark_eV": -4.8, "upper_mark_eV": -0.9}, "Pd 4d": {"electrons_per_atom": 9.4, "centre_eV": -3.27, "lower_mark_eV": -5.4, "upper_mark_eV": -1.7}, "Ag 4d": {"electrons_per_atom": 9.8, "centre_eV": -4.91, "lower_mark_eV": -5.9, "upper_mark_eV": -2.6}, "Sn 5s": {"electrons_per_atom": 1.4, "centre_eV": -8.41, "lower_mark_eV": -9.6, "upper_mark_eV": -3.4}, "Sn 5p": {"electrons_per_atom": 2.7, "centre_eV": -4.12, "lower_mark_eV": -6.2, "upper_mark_eV": -1.2}}, "states_at_the_fermi_level_per_eV_per_atom": 0.57, "mean_states_per_eV_per_atom_in_ranges_from_the_fermi_level": {"−1.5 to 0 eV": 0.72, "−0.3 to 0 eV": 0.48, "0 to 0.3 eV": 0.5, "0 to 1.5 eV": 0.38}, "shares_at_the_fermi_level_percent": {"Rh 4d": 44, "Sn 5p": 22, "Pd 4d": 16, "Ag 4d": 3, "Sn 5s": 2, "the rest": 13}, "states_at_the_fermi_level_per_eV_per_atom_of_its_element": {"Rh 4d": 1.0, "Pd 4d": 0.36, "Ag 4d": 0.062, "Sn 5s": 0.051, "Sn 5p": 0.5}}, "structure": {"cell": {"a": 6.385}, "sites": [["Rh", "4a", 0, 0, 0], ["Pd", "4b", 0.5, 0.5, 0.5], ["Ag", "4c", 0.25, 0.25, 0.25], ["Sn", "4d", 0.75, 0.75, 0.75]], "relaxed_in": "r²SCAN", "starting_structure": "a calculated one from the Alexandria database"}, "ground_state": {"method": "r²SCAN", "program": "our DFT code", "energy_above_hull_meV_per_atom": 45, "magnetic_order": "none"}, "notes_on_the_results": {"notes": ["Within 1.5 eV of the Fermi level the density of states, per eV and atom and averaged over about 0.1 eV, is highest (1.82) at the lower end of that range. Within 1.5 eV of the Fermi level it is lowest (0.21) at −0.60 eV."]}, "run_times": {"this_property": ["Our DFT code, r²SCAN single point with density of states (4 atoms, 10×10×10 k-mesh, 18×18×18 k-mesh for the density of states): 25 s on 4 vCPUs (AMD EPYC)."]}}